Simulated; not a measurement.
{"formula": "Al17O21N3", "space_group": "P1", "property": "piezoelectric response", "method": {"name": "r²SCAN, from the Berry phases and stresses of strained cells, the Born charges and the vibrations at Γ, at 0 K", "program": "dft", "known_error": "In our tests of r²SCAN on three crystals like wurtzite, d₃₃ was 2 to 20% from the measured one, and a soft crystal's coefficients, or those whose electrons' and atoms' parts largely cancel, can be much further off."}, "notes": ["The coefficients are the independent ones of one domain, in Voigt's notation, with x along a and y in the plane of a and b. e is for a held strain, and d for a free crystal. Both change sign in the inverted crystal.", "The remaining notes are on the crystal's structure and ground state.", "The gap in r²SCAN is typically 20 to 30% too narrow, by our tests."], "values": {"largest_longitudinal_e_C_per_m2": 0.18, "largest_longitudinal_d_pC_per_N": 0.9, "largest_shear_d_pC_per_N": 1.6, "size_of_hydrostatic_d_pC_per_N": 0.2, "largest_longitudinal_g_mV_m_per_N": 10.4, "largest_thickness_coupling_k2_percent": 0.1, "largest_shear_thickness_coupling_k2_percent": 0.3, "largest_clamped_film_e31f_C_per_m2": 0.17, "largest_harvesting_figure_GPa": 0.34, "e_C_per_m2": {"e11": -0.07, "e12": 0.03, "e13": -0.06, "e14": -0.01, "e15": 0.03, "e16": 0.02, "e21": 0.04, "e22": -0.11, "e23": 0.04, "e24": 0.03, "e25": 0.0, "e26": 0.01, "e31": 0.02, "e32": 0.04, "e33": 0.02, "e34": 0.02, "e35": -0.13, "e36": 0.01}, "d_pC_per_N": {"d11": -0.2, "d12": 0.3, "d13": -0.2, "d14": -0.1, "d15": 0.3, "d16": 0.1, "d21": 0.3, "d22": -0.6, "d23": 0.3, "d24": 0.1, "d25": 0.0, "d26": 0.1, "d31": 0.0, "d32": 0.1, "d33": 0.0, "d34": 0.2, "d35": -1.6, "d36": 0.0}}, "structure": {"cell": {"a": 5.656, "b": 7.923, "c": 9.643, "alpha": 66.24, "beta": 73, "gamma": 89.6}, "sites": [["Al", "1a", 0, 0, 0], ["Al", "1a", 0.0035, 0.9971, 0.5058], ["Al", "1a", 0.0824, 0.7012, 0.8335], ["Al", "1a", 0.1705, 0.1707, 0.6706], ["Al", "1a", 0.1809, 0.6571, 0.1637], ["Al", "1a", 0.2632, 0.6252, 0.5082], ["Al", "1a", 0.3358, 0.3366, 0.8489], ["Al", "1a", 0.3517, 0.3309, 0.3306], ["Al", "1a", 0.419, 0.0327, 0.1677], ["Al", "1a", 0.5026, 0.9963, 0.5072], ["Al", "1a", 0.5951, 0.9652, 0.8413], ["Al", "1a", 0.6521, 0.6619, 0.6833], ["Al", "1a", 0.6692, 0.6589, 0.1627], ["Al", "1a", 0.744, 0.3687, 0.505], ["Al", "1a", 0.8243, 0.3295, 0.8465], ["Al", "1a", 0.8287, 0.8228, 0.3447], ["Al", "1a", 0.9233, 0.294, 0.1779], ["O", "1a", 0.0096, 0.2475, 0.0021], ["O", "1a", 0.0145, 0.2391, 0.5029], ["O", "1a", 0.1456, 0.904, 0.1723], ["O", "1a", 0.1682, 0.4164, 0.1891], ["O", "1a", 0.1678, 0.4046, 0.6833], ["O", "1a", 0.1694, 0.9242, 0.6612], ["O", "1a", 0.3206, 0.089, 0.843], ["O", "1a", 0.3272, 0.0814, 0.3427], ["O", "1a", 0.338, 0.5754, 0.8327], ["O", "1a", 0.3429, 0.5828, 0.3256], ["O", "1a", 0.4944, 0.7577, 0.0202], ["O", "1a", 0.504, 0.2407, 0.9958], ["O", "1a", 0.6619, 0.4175, 0.6837], ["O", "1a", 0.6679, 0.4205, 0.1813], ["O", "1a", 0.6804, 0.9111, 0.6662], ["O", "1a", 0.6897, 0.9046, 0.1726], ["O", "1a", 0.8415, 0.0676, 0.3468], ["O", "1a", 0.8399, 0.5764, 0.8219], ["O", "1a", 0.8477, 0.5951, 0.326], ["O", "1a", 0.9982, 0.7589, 0.5003], ["O", "1a", 1.0001, 0.7455, 0.0138], ["N", "1a", 0.4823, 0.2355, 0.5063], ["N", "1a", 0.5239, 0.7585, 0.506], ["N", "1a", 0.8615, 0.0944, 0.8359]], "relaxed_in": "r²SCAN", "starting_structure": "a calculated one from the Materials Project"}, "ground_state": {"method": "r²SCAN", "program": "dft", "energy_above_hull_meV_per_atom": 52, "magnetic_order": "none"}, "notes_on_the_results": {"notes": ["Elastic constants, with the atoms free and no field: C₁₁ = 452, C₁₂ = 164, C₁₃ = 69.6, C₂₂ = 338, C₂₃ = 171, C₃₃ = 411, C₄₄ = 176, C₅₅ = 84.6 and C₆₆ = 186 GPa, among others.", "The longitudinal e is largest in size along (x, y, z) = (−0.65, 0.16, 0.74), at +0.18 C/m². Of that, +0.01 comes from the electrons with the atoms held, and +0.17 from the atoms' shifts.", "A plate's most nearly longitudinal thickness vibration has a coupling k² of up to 0.1%, with the plate's normal along (x, y, z) = (−0.67, 0.10, 0.73). Along it, the static permittivity with the cell held is 9.5, and the stiffness against stretching is 332 GPa. A shear thickness vibration's k² is up to 0.3%, with the normal along (x, y, z) = (−0.05, 0.00, 1.00). Its motion is along (x, y, z) = (1.00, −0.03, 0.03), with an e of 0.13 C/m² in size and a stiffness at zero field of 84.8 GPa. The static permittivity along that normal is 9.3.", "In a film that its substrate holds in the plane, the transverse coefficient e₃₁,f, which is the charge on its faces for a stretch in the plane, is up to 0.17 C/m² in size, with the film's normal along (x, y, z) = (−0.37, 0.38, 0.85). With that normal, e₃₁,f is −0.17 C/m² for a stretch along (x, y, z) = (−0.60, 0.60, −0.53), against −0.03 for one across that. Of the −0.17, −0.01 comes from the electrons with the atoms held, and −0.16 from the atoms' shifts. The harvesting figure e₃₁,f²/ε is up to 0.34 GPa, with the normal along (x, y, z) = (−0.36, 0.38, 0.85), where the film's relative permittivity is 9.5.", "In size, the largest longitudinal d is 0.9 pC/N, along (x, y, z) = (−0.64, 0.15, 0.75). The largest voltage coefficient g of a plate with electrodes on its faces, which is d over the free crystal's permittivity, both along its normal, is 10.4 mV m/N, along (x, y, z) = (−0.65, 0.14, 0.75). The largest shear coefficient of any cut is 1.6 pC/N in size, with the field along (x, y, z) = (−0.05, 0.00, 1.00), and the shear in a plane that contains the field. The hydrostatic coefficient, which is the polarisation that an equal pressure on all sides gives, is 0.2 pC/N in size."]}, "run_times": {"this_property": ["r²SCAN DFPT Γ-point phonons, permittivity and Born charges with their ground state (41 atoms, 36 k-points, further k-points of its own for the field's response): 2.4 min on 16 vCPUs (AMD EPYC).", "r²SCAN single point with Berry-phase polarisation, 13 runs (41 atoms, 60 k-points): 16 to 25 s each on 16 vCPUs (AMD EPYC), summing to 4.2 min.", "Together these used 1.8 vCPU-hours."]}}